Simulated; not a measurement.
{"formula": "SrCa2ZnO4", "space_group": "Cmcm", "property": "lattice thermal conductivity", "of": {"temperature_K": 300}, "method": {"name": "harmonic phonons by finite displacements in r²SCAN", "program": "Our DFT code for the forces and phonopy 4.13 for the interpolation, with our own scripts for the force constants and sums", "known_error": "In our tests of r²SCAN, 11 of 136 crystals with a measured structure had an imaginary mode, and in 7 crystals whose lowest mode was at 20i to 73i cm⁻¹, VASP's lay within 9 cm⁻¹ of it."}, "notes": ["The remaining notes are on the crystal's structure and ground state.", "The gap in r²SCAN is typically 20 to 30% too narrow, by our tests."], "caution": "Some of these results are doubtful; see the notes after them.", "structure": {"cell": {"a": 3.381, "b": 11.418, "c": 11.669}, "sites": [["Sr", "4c", 0, 0.1123, 0.25], ["Ca", "8f", 0, 0.3701, 0.0433], ["Zn", "4c", 0, 0.8446, 0.25], ["O", "4a", 0, 0, 0], ["O", "4c", 0, 0.4393, 0.25], ["O", "8f", 0, 0.2638, 0.6225]], "relaxed_in": "r²SCAN", "starting_structure": "a calculated one from the Alexandria database"}, "values": {"conductivity_W_per_m_K": null}, "ground_state": {"method": "r²SCAN", "program": "our DFT code", "energy_above_hull_meV_per_atom": 38, "magnetic_order": "none"}, "notes_on_the_results": {"notes": ["No conductivity was calculated, since the Boltzmann equation needs every phonon to be real.", "There are imaginary modes at 4 of the 6 wavevectors that were calculated. The lowest calculated mode is 70i cm⁻¹ at Γ. It has 49% of its kinetic energy on O, 37% on Sr and 10% on Ca. O moves furthest. So the crystal would distort at 0 K, unless zero-point motion prevents it. Heat can make such a structure stable, which harmonic phonons can't show."]}, "run_times": {"this_property": ["Our DFT code, r²SCAN single point, 19 runs (16 atoms, 56 k-points): 15 to 24 s each on 4 vCPUs (AMD EPYC), summing to 5.3 min.", "Our DFT code, r²SCAN single point, 52 runs (32 atoms, 28 k-points): 10 to 23 s each on 16 vCPUs (AMD EPYC), summing to 12 min.", "Our DFT code, r²SCAN DFPT permittivity and Born charges with their ground state (16 atoms, 48 k-points, further k-points of its own for the field's response): 12 s on 16 vCPUs (AMD EPYC).", "phonopy, phonon spectrum and thermal properties from given force constants (16 atoms): 5 s on 4 vCPUs (AMD EPYC).", "phonopy, phonon density of states from given force constants (16 atoms): 3 s on 4 vCPUs (AMD EPYC).", "Together these used 3.7 vCPU-hours."]}}